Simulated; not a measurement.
{"formula": "PtGeS", "space_group": "Pca2_1", "property": "lattice thermal conductivity", "of": {"temperature_K": 300}, "method": {"name": "the phonons' Boltzmann equation with three-phonon, four-phonon and isotope scattering, and wave-like tunnelling between branches, on forces from r²SCAN", "program": "The DFT code, phono3py 4.13 and FourPhonon 1.3, with our own scripts for the force constants", "known_error": "In our test of r²SCAN near 300 K on 44 crystals that are bonded in three dimensions, it lay typically 13% above single crystals' measured values and 50% above polycrystals', and one in ten was off by a factor of 2."}, "notes": ["The crystal is taken as perfectly ordered, and any mixing of its elements on one kind of site, as in a solid solution, would usually lower the conductivity, and greatly if their masses differ widely.", "The conductivity is a mean over directions, for the perfect lattice as it is at 0 K, whether or not that survives to this temperature.", "The force constants were fitted to the forces in 118 randomly displaced supercells, with Born charges found by perturbation theory with r²SCAN.", "The strongest bonds set the cubic forces' share, which says little of a loosely held atom.", "The carriers' medians are weighted by the heat that each mode carries, and that of the free path needn't be the product of the other two. These medians follow whichever modes still carry the heat, so more scattering can raise them.", "Branches are counted from the lowest at each wavevector.", "The phonons' mesh has 729 wavevectors, and a listed mode's share of the heat is that of all its equivalent wavevectors together. The modes nearest Γ also stand for the longer waves that the mesh misses, so their shares, and those of the lowest frequencies, depend on the mesh.", "The grains' walls are taken to scatter every phonon. The values by axis within one grain have the bulk crystal's tunnelling.", "Wavevectors q are in the reciprocal axes of the conventional cell.", "The values leave out spin–orbit coupling."], "values": {"conductivity_W_per_m_K": 22, "conductivity_by_axis_W_per_m_K": {"a": 23, "b": 19, "c": 25}, "isotopically_pure_conductivity_W_per_m_K": 23, "conductivity_in_100_nm_grains_W_per_m_K": 9.7, "conductivity_by_axis_within_one_100_nm_grain_W_per_m_K": {"a": 10, "b": 7.9, "c": 11}, "frequency_below_which_heat_is_carried_in_100_nm_grains_cm-1": {"50%": 81, "90%": 131}, "percent_of_heat_by_the_lowest_three_branches_in_100_nm_grains": 70, "lattice_thermal_diffusivity_mm2_per_s": 10, "isochoric_heat_capacity_MJ_per_m3_K": 2.18, "heat_carriers": {"median_free_path_nm": 140, "median_speed_km_per_s": 2.6, "median_lifetime_ps": 51, "percent_of_heat_capacity_that_carries_half_the_heat": 1.8}, "frequency_below_which_heat_is_carried_cm-1": {"50%": 70, "90%": 107}, "percent_of_heat_by_frequency_cm-1": {"0 to 40": 18, "40 to 60": 23, "60 to 80": 26, "80 to 100": 19, "100 to 120": 7, "120 to 140": 4, "over 140": 3}, "percent_of_heat_by_branch": {"1": 29, "2": 27, "3": 27, "4": 6, "5": 3, "6": 1, "7 to 36": 8}, "modes_that_carry_the_most_heat": [{"branch": 3, "at": "q = (1/9, 1/9, 1/9)", "equivalent_wavevectors": 8, "frequency_cm-1": 53, "speed_km_per_s": 4.6, "lifetime_ps": 78, "percent_of_heat": 2.3}, {"branch": 3, "at": "q = (1/9, 0, 1/9)", "equivalent_wavevectors": 4, "frequency_cm-1": 45, "speed_km_per_s": 4.8, "lifetime_ps": 88, "percent_of_heat": 1.6}, {"branch": 3, "at": "q = (0, 1/9, 1/9)", "equivalent_wavevectors": 4, "frequency_cm-1": 45, "speed_km_per_s": 4.8, "lifetime_ps": 85, "percent_of_heat": 1.6}, {"branch": 3, "at": "q = (0, 0, 1/9)", "equivalent_wavevectors": 2, "frequency_cm-1": 35, "speed_km_per_s": 5.4, "lifetime_ps": 110, "percent_of_heat": 1.5}, {"branch": 3, "at": "q = (1/9, 1/9, 0)", "equivalent_wavevectors": 4, "frequency_cm-1": 45, "speed_km_per_s": 4.8, "lifetime_ps": 78, "percent_of_heat": 1.4}, {"branch": 3, "at": "q = (1/9, 0, 0)", "equivalent_wavevectors": 2, "frequency_cm-1": 35, "speed_km_per_s": 5.4, "lifetime_ps": 110, "percent_of_heat": 1.4}, {"branch": 3, "at": "q = (0, 1/9, 0)", "equivalent_wavevectors": 2, "frequency_cm-1": 34, "speed_km_per_s": 5.3, "lifetime_ps": 86, "percent_of_heat": 1.1}, {"branch": 3, "at": "q = (2/9, 1/9, 1/9)", "equivalent_wavevectors": 8, "frequency_cm-1": 75, "speed_km_per_s": 4.2, "lifetime_ps": 52, "percent_of_heat": 1.1}], "heat_capacity_weighted_anharmonic_linewidth_percent_of_frequency": 0.29, "cubic_forces_at_classical_thermal_displacements_percent_of_harmonic": 12, "four_phonon_percent_of_heat_carrying_phonons_scattering": 3, "tunnelling_percent_of_conductivity": 0}, "structure": {"cell": {"a": 5.896, "b": 5.936, "c": 5.868}, "sites": [["Pt", "4a", 0.003, 0.2498, 0], ["Ge", "4a", 0.1132, 0.1317, 0.3864], ["S", "4a", 0.1136, 0.637, 0.1109]], "relaxed_in": "r²SCAN", "starting_structure": "a calculated one from the Materials Project"}, "ground_state": {"method": "r²SCAN", "program": "dft", "energy_above_hull_meV_per_atom": 0, "magnetic_order": "none"}, "notes_on_the_results": {"notes": ["The conductivity would be 4% higher without four-phonon scattering, and 1% lower in the relaxation-time approximation.", "Our own correction for the longest sound waves, which phono3py's mesh samples poorly, gives 9% of the conductivity.", "By the fitted force constants, the lowest optical mode at Γ is 109 cm⁻¹, moving the atoms mostly along a, with 75% of its kinetic energy on Pt and 21% on Ge; and the lowest mode of the waves that double the cell, at q = (0, 1/2, 0), is 67 cm⁻¹, moving the atoms mostly along c, with 64% of its kinetic energy on Pt and 31% on Ge.", "A separate calculation of its harmonic spectrum, by frozen waves, found no imaginary mode at its own wavevectors.", "The remaining notes are on the crystal's structure and ground state.", "At its size, the gap in r²SCAN is typically 20 to 40% too narrow, by our tests, and can be under half the real one."]}, "run_times": {"this_property": ["Drawing of randomly displaced supercells: 2 s on 4 vCPUs (AMD EPYC).", "r²SCAN single point, 76 runs: from 11 s (48 atoms, 2×2×2 k-mesh) to 37 s (60 atoms, 16 k-points) on 16 vCPUs (AMD EPYC), summing to 24 min.", "r²SCAN single point, 46 runs: from 29 s (36 atoms, 12 k-points) to 53 s (60 atoms, 4 k-points) on 4 vCPUs (AMD EPYC), summing to 32 min.", "r²SCAN DFPT permittivity and Born charges with their ground state (12 atoms, 96 k-points, further k-points of its own for the field's response): 48 s on 16 vCPUs (AMD EPYC).", "phono3py and FourPhonon, phonon Boltzmann transport with three-phonon scattering and randomly sampled four-phonon processes, after a fit of force constants to given forces (12 atoms, 729 three-phonon q-points): 6.4 min on 16 vCPUs (Intel Xeon).", "Together these used 10 vCPU-hours."]}}